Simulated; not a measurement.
{"formula": "Ho", "space_group": "P6_3/mmc", "property": "relaxed structure and ground state", "method": {"name": "OFR2", "program": "VASP 6.6.1", "in_general": "The crystal is relaxed with density functional theory in VASP, a plane-wave PAW code, using OFR2, a meta-GGA functional that takes the density's Laplacian in place of the orbitals' kinetic energy, with spin. DFT starts from a learned potential's guess (PET-MAD or PET-OMat) where that lies near the starting structure, and from the starting structure too where the guess goes far. A few collinear magnetic orders are tried wherever a moment survives, and the relaxation keeps the starting symmetry unless such an order lowers it. All this is at 0 K, for perfectly ordered crystals, without zero-point energy, spin–orbit coupling, a Hubbard U or long-range dispersion forces. VASP gives the energies, forces and stresses, and our own optimiser moves the atoms and the cell, with the stress corrected for the finite cutoff. In our tests 14 of 17 magnets with up to four atoms gave a result, for 4 to 38 core-hours each, and most larger ones hadn't after three hours on 16 CPUs. Its stress missed its energy's slope by enough to move the volumes of elemental H, Mn and Fe by 4 to 5%, and its forces on Zr were noisy by up to 0.08 eV/Å. Two elements that it doesn't take here converged in it to energies that seem too low by over 0.1 eV per atom, and a compound could do the same.", "caveats": ["Holding 4f in the core can leave false steps in formation energy against La and Lu, which keep it in the valence. We haven't measured them in OFR2. A frozen 4f shell overstates the lanthanides' contraction. In our r²SCAN tests against measured cells, insulators' volumes were typically 2% too large with Pr or Nd and 1 to 2% too small with Dy to Tm, against 0.5% too large with Y, La or Lu.", "Our PAW files hold the 4f electrons of Ho in the core, as those of a trivalent ion, so its 4f moments and levels are left out unless a method treats that shell by name."]}, "notes": ["Ho is calculated as trivalent, with its 4f electrons held in the core, so their moment and levels are left out.", "Holding 4f in the core can leave false steps in formation energy against La and Lu, which keep it in the valence. We haven't measured them in OFR2. A frozen 4f shell overstates the lanthanides' contraction. In our r²SCAN tests against measured cells, insulators' volumes were typically 2% too large with Pr or Nd and 1 to 2% too small with Dy to Tm, against 0.5% too large with Y, La or Lu."], "values": {"volume_Å3_per_atom": 30.58, "density_g_per_cm3": 8.96, "formation_energy_eV_per_atom": 0.0, "band_gap_eV": 0.0, "magnetic_order_without_4f_moments": "none"}, "structure": {"cell": {"a": 3.572, "c": 5.533}, "sites": [["Ho", "2c", "1/3", "2/3", 0.25]], "relaxed_in": "OFR2", "starting_structure": "a measured one from the Crystallography Open Database", "before_relaxation": {"space_group": "P6_3/mmc", "cell": {"a": 3.577, "c": 5.616}, "sites": [["Ho", "2c", "1/3", "2/3", 0.25]]}}, "measured": ["Measured at an unlisted temperature: a = 3.577 Å and c = 5.616 Å (Spedding et al., Acta Crystallographica, 1956; COD 9010994). The relaxed volume is 1.8% smaller."], "notes_on_the_results": {"notes": ["Relaxed Ho: space group P6_3/mmc, 2 atoms in the primitive cell, 30.58 Å³ per atom, 8.96 g/cm³", "Neighbours: Ho has 12 Ho (6 at 3.45 and 6 at 3.57 Å) [anticuboctahedron].", "Formation energy: 0.000 eV per atom, from hcp Ho (space group P6_3/mmc).", "Magnetism: no moments. Ho's 4f moment is left out, since its 4f electrons are held in the core.", "This is the lowest state found from five collinear starts. On the structure relaxed from parallel spins, rougher runs with fewer k-points give the states these energies in meV per Ho: parallel, −82; no moments, 0. With each relaxed and with the full k-points, none of them keeps its moments.", "Band gap (OFR2): none, so it is a metal. The density of states at the Fermi level, averaged over about 0.1 eV, is 1.69 per eV per atom."]}, "run_times": {"this_calculation": ["VASP, OFR2 single point, 7 runs (light settings): from 17 s (2 atoms, 756 k-points) to 20 min (2 atoms, 847 k-points, spin-polarised) on 4 vCPUs, summing to 32 min.", "The learned potential PET-OMat, finite-difference Hessian to precondition DFT's relaxation, 4 runs (2 atoms): 7 to 14 s each on 4 vCPUs (AMD EPYC), summing to 45 s.", "VASP, OFR2 relaxation (2 atoms, 847 k-points, 4 steps): 81 s on 4 vCPUs (Intel Xeon).", "VASP, OFR2 relaxation, 3 runs (2 atoms): from 1.8 min (2,250 k-points, 4 steps) to 32 min (968 k-points, spin-polarised, 7 steps) on 16 vCPUs, summing to 59 min.", "VASP, OFR2 single point with band energies (2 atoms, 847 k-points, bands at 174 k-points): 59 s on 4 vCPUs (Intel Xeon).", "Together these used 18 vCPU-hours."]}}